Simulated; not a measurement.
{"formula": "LaLuO3", "space_group": "Pnma", "property": "Bader charges", "method": {"name": "r²SCAN, with Bader's analysis of the density", "program": "our DFT code", "known_error": "In our tests on over 100 crystals, our DFT code's and VASP's mean charges of an element differed by 0.01 e in the median, and by about 0.3 e at most, in perchlorates, where our DFT code's match a calculation with all the electrons."}, "notes": ["A Bader charge is not an oxidation state: in a salt it's usually smaller, and in an alloy it also counts how the atoms share the space.", "Our own script averages the atoms' charges, and gives any maximum of the density on a bond between two like atoms of a non-metal or metalloid to those atoms.", "The remaining notes are on the crystal's structure and ground state.", "The gap in r²SCAN is typically 20 to 30% too narrow, by our tests."], "values": {"mean_charges_e": {"La": 2.11, "Lu": 2.16, "O": -1.42}, "mean_basin_volumes_Å3": {"La": 18.7, "Lu": 11.5, "O": 14.3}}, "structure": {"cell": {"a": 6.007, "b": 8.373, "c": 5.819}, "sites": [["La", "4c", 0.049, 0.25, 0.4856], ["Lu", "4a", 0, 0, 0], ["O", "4c", 0.4496, 0.25, 0.6199], ["O", "8d", 0.1964, 0.5637, 0.6947]], "relaxed_in": "r²SCAN", "starting_structure": "a calculated one from the Materials Project"}, "ground_state": {"method": "r²SCAN", "program": "our DFT code", "energy_above_hull_meV_per_atom": 0, "magnetic_order": "none"}, "run_times": {"this_property": ["Our DFT code, r²SCAN single point with Bader charges (20 atoms, 144 k-points): 99 s on 4 vCPUs (Intel Xeon)."]}}